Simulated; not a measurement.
{"series": "Wet etching by peracetic acid, as an oxidant, with 3 further water molecules: Si(OH)₃ bound to a bridging C", "what_changes": "the group that leaves", "about": "These values are gathered from the members' own records, and the series may have further members that aren't given here. A pair of members is compared in the methods that have both. The methods disagree on it if two put it in opposite orders, each by more than any stated margin, and it's otherwise too close to tell if one is within that margin. Signs are counted likewise. A percentage is null where the mean size is within the margin. Agreement between methods doesn't show that they're right.", "quantities": [{"quantity": "the free-energy barrier at 25 °C, in kJ/mol, as the largest rise from the separate reactants, their complex or an intermediate", "methods_and_checks": ["Each cluster is a free molecule, whose name gives the bond that breaks after a dash, or as atoms 1 and 2 of its SMILES, and one step's rate isn't a film's etch rate. The functionals' values are def2-TZVPD single points by PySCF 2.15.1, in SMD water unless another continuum is named, on B3LYP-D4's structures, which a learned potential proposed, and with B3LYP-D4's vibrations. Any CCSD(T) is Psi4 1.11's DLPNO, with MP2's correction to the basis limit and ωB97M-V's solvation. The separate reactants are the cluster alone, and the etchant with its waters, each at 1 mol/L but for water, which is pure. Every method's barrier is along the path whose top is the lowest found by ωB97M-V, though it may start from a minimum beside that path, and every method's highest free energy is on that same path, which needn't be the lowest by the other methods. These calculations missed their check against measurements. ωB97M-V's barriers are 13 kJ/mol (17%) off on average for molecules in water, and order 49 of 53 clearly different pairs rightly, but its differences are about as far off as the measured ones are large. Against films' etch rates it's 27 kJ/mol (30%) off for Si, Ge and their compounds, and 44 (54%) too low for metals' oxides. It orders only 24 of 35 clear pairs of films rightly, and wrongly makes nitride faster than silica in dilute HF, and Ge slower than Si in H₂O₂.", "In our oxidations by peroxides, ωB97M-V is on average 14 kJ/mol (about 12% of the barrier) above CCSD(T) at 100 highest saddles whose O–O is over 1.7 Å, by up to 49, but on average level with it at 292 shorter ones. So a barrier with a long O–O is probably too high, and its choice between two mechanisms with unlike O–O lengths is unreliable.", "The products' complex is the lowest oxidised form that was found, which may lie further steps beyond the last saddle."], "members": [{"member": "Si(OH)₃–CH₃", "note": "Oxidation in several steps. Its record lists a doubt.", "ωB97M-V": 160.8, "PBE0-D3(BJ)": 136.6, "r²SCAN-D4": 97.0, "LC-ωPBE-D3(BJ)": 180.7, "ωB97M-V in C-PCM": 171.7}, {"member": "Si(OH)₃–CH₂SiH₃", "note": "Oxidation in several steps.", "ωB97M-V": 155.6, "PBE0-D3(BJ)": 134.0, "r²SCAN-D4": 89.6, "LC-ωPBE-D3(BJ)": 181.0, "ωB97M-V in C-PCM": 165.5}], "agreement": {"margin": 4.0, "all methods": {"on_each_member's_sign": {"agree": 2, "disagree": 0}, "on_each_pair's_order": {"agree": 0, "disagree": 0, "too_close_to_tell": 1}}, "PBE0-D3(BJ) against ωB97M-V": {"on_each_member's_sign": {"agree": 2, "disagree": 0}, "on_each_pair's_order": {"agree": 0, "disagree": 0, "too_close_to_tell": 1}, "mean_difference": -22.9, "mean_absolute_difference_as_percent_of_the_mean_size": 14.5, "mean_absolute_difference_in_changes_between_members_as_percent_of_their_mean_size": 50.0}, "r²SCAN-D4 against ωB97M-V": {"on_each_member's_sign": {"agree": 2, "disagree": 0}, "on_each_pair's_order": {"agree": 1, "disagree": 0}, "mean_difference": -64.9, "mean_absolute_difference_as_percent_of_the_mean_size": 41.0, "mean_absolute_difference_in_changes_between_members_as_percent_of_their_mean_size": 42.3}, "LC-ωPBE-D3(BJ) against ωB97M-V": {"on_each_member's_sign": {"agree": 2, "disagree": 0}, "on_each_pair's_order": {"agree": 0, "disagree": 0, "too_close_to_tell": 1}, "mean_difference": 22.6, "mean_absolute_difference_as_percent_of_the_mean_size": 14.3, "mean_absolute_difference_in_changes_between_members_as_percent_of_their_mean_size": 105.8}, "ωB97M-V in C-PCM against ωB97M-V": {"on_each_member's_sign": {"agree": 2, "disagree": 0}, "on_each_pair's_order": {"agree": 1, "disagree": 0}, "mean_difference": 10.4, "mean_absolute_difference_as_percent_of_the_mean_size": 6.6, "mean_absolute_difference_in_changes_between_members_as_percent_of_their_mean_size": 19.2}}}, {"quantity": "the path's highest free energy above the separate reactants at 25 °C, in kJ/mol", "methods_and_checks": ["Each cluster is a free molecule, whose name gives the bond that breaks after a dash, or as atoms 1 and 2 of its SMILES, and one step's rate isn't a film's etch rate. The functionals' values are def2-TZVPD single points by PySCF 2.15.1, in SMD water unless another continuum is named, on B3LYP-D4's structures, which a learned potential proposed, and with B3LYP-D4's vibrations. Any CCSD(T) is Psi4 1.11's DLPNO, with MP2's correction to the basis limit and ωB97M-V's solvation. The separate reactants are the cluster alone, and the etchant with its waters, each at 1 mol/L but for water, which is pure. Every method's barrier is along the path whose top is the lowest found by ωB97M-V, though it may start from a minimum beside that path, and every method's highest free energy is on that same path, which needn't be the lowest by the other methods. These calculations missed their check against measurements. ωB97M-V's barriers are 13 kJ/mol (17%) off on average for molecules in water, and order 49 of 53 clearly different pairs rightly, but its differences are about as far off as the measured ones are large. Against films' etch rates it's 27 kJ/mol (30%) off for Si, Ge and their compounds, and 44 (54%) too low for metals' oxides. It orders only 24 of 35 clear pairs of films rightly, and wrongly makes nitride faster than silica in dilute HF, and Ge slower than Si in H₂O₂.", "In our oxidations by peroxides, ωB97M-V is on average 14 kJ/mol (about 12% of the barrier) above CCSD(T) at 100 highest saddles whose O–O is over 1.7 Å, by up to 49, but on average level with it at 292 shorter ones. So a barrier with a long O–O is probably too high, and its choice between two mechanisms with unlike O–O lengths is unreliable.", "The products' complex is the lowest oxidised form that was found, which may lie further steps beyond the last saddle."], "members": [{"member": "Si(OH)₃–CH₃", "ωB97M-V": 160.8, "PBE0-D3(BJ)": 136.6, "r²SCAN-D4": 97.0, "LC-ωPBE-D3(BJ)": 180.7, "ωB97M-V in C-PCM": 171.7}, {"member": "Si(OH)₃–CH₂SiH₃", "ωB97M-V": 155.6, "PBE0-D3(BJ)": 134.0, "r²SCAN-D4": 89.6, "LC-ωPBE-D3(BJ)": 181.0, "ωB97M-V in C-PCM": 165.5}], "agreement": {"margin": 4.0, "all methods": {"on_each_member's_sign": {"agree": 2, "disagree": 0}, "on_each_pair's_order": {"agree": 0, "disagree": 0, "too_close_to_tell": 1}}, "PBE0-D3(BJ) against ωB97M-V": {"on_each_member's_sign": {"agree": 2, "disagree": 0}, "on_each_pair's_order": {"agree": 0, "disagree": 0, "too_close_to_tell": 1}, "mean_difference": -22.9, "mean_absolute_difference_as_percent_of_the_mean_size": 14.5, "mean_absolute_difference_in_changes_between_members_as_percent_of_their_mean_size": 50.0}, "r²SCAN-D4 against ωB97M-V": {"on_each_member's_sign": {"agree": 2, "disagree": 0}, "on_each_pair's_order": {"agree": 1, "disagree": 0}, "mean_difference": -64.9, "mean_absolute_difference_as_percent_of_the_mean_size": 41.0, "mean_absolute_difference_in_changes_between_members_as_percent_of_their_mean_size": 42.3}, "LC-ωPBE-D3(BJ) against ωB97M-V": {"on_each_member's_sign": {"agree": 2, "disagree": 0}, "on_each_pair's_order": {"agree": 0, "disagree": 0, "too_close_to_tell": 1}, "mean_difference": 22.6, "mean_absolute_difference_as_percent_of_the_mean_size": 14.3, "mean_absolute_difference_in_changes_between_members_as_percent_of_their_mean_size": 105.8}, "ωB97M-V in C-PCM against ωB97M-V": {"on_each_member's_sign": {"agree": 2, "disagree": 0}, "on_each_pair's_order": {"agree": 1, "disagree": 0}, "mean_difference": 10.4, "mean_absolute_difference_as_percent_of_the_mean_size": 6.6, "mean_absolute_difference_in_changes_between_members_as_percent_of_their_mean_size": 19.2}}}, {"quantity": "the free energy of the whole reaction with the neutral reagent, between separate molecules with no explicit water at 25 °C, in kJ/mol", "methods_and_checks": ["Each cluster is a free molecule, whose name gives the bond that breaks after a dash, or as atoms 1 and 2 of its SMILES, and one step's rate isn't a film's etch rate. The functionals' values are def2-TZVPD single points by PySCF 2.15.1, in SMD water unless another continuum is named, on B3LYP-D4's structures, which a learned potential proposed, and with B3LYP-D4's vibrations. Any CCSD(T) is Psi4 1.11's DLPNO, with MP2's correction to the basis limit and ωB97M-V's solvation. The separate reactants are the cluster alone, and the etchant with its waters, each at 1 mol/L but for water, which is pure.", "Against eight measured equilibria, ωB97M-V's net reactions are 28 kJ/mol (109%) too favourable for the four in which HF replaces a borate's OH, and 6 (47%) off on average for the rest."], "members": [{"member": "Si(OH)₃–CH₃", "ωB97M-V": -330.1, "PBE0-D3(BJ)": -321.0, "r²SCAN-D4": -316.9, "LC-ωPBE-D3(BJ)": -329.8, "CCSD(T)": -336.8, "ωB97M-V in C-PCM": -330.2}, {"member": "Si(OH)₃–CH₂SiH₃", "ωB97M-V": -310.3, "PBE0-D3(BJ)": -300.4, "r²SCAN-D4": -297.3, "LC-ωPBE-D3(BJ)": -308.1, "CCSD(T)": -315.7, "ωB97M-V in C-PCM": -310.1}], "agreement": {"margin": 4.0, "all methods": {"on_each_member's_sign": {"agree": 2, "disagree": 0}, "on_each_pair's_order": {"agree": 1, "disagree": 0}}, "PBE0-D3(BJ) against ωB97M-V": {"on_each_member's_sign": {"agree": 2, "disagree": 0}, "on_each_pair's_order": {"agree": 1, "disagree": 0}, "mean_difference": 9.5, "mean_absolute_difference_as_percent_of_the_mean_size": 3.0, "mean_absolute_difference_in_changes_between_members_as_percent_of_their_mean_size": 4.0}, "r²SCAN-D4 against ωB97M-V": {"on_each_member's_sign": {"agree": 2, "disagree": 0}, "on_each_pair's_order": {"agree": 1, "disagree": 0}, "mean_difference": 13.1, "mean_absolute_difference_as_percent_of_the_mean_size": 4.1, "mean_absolute_difference_in_changes_between_members_as_percent_of_their_mean_size": 1.0}, "LC-ωPBE-D3(BJ) against ωB97M-V": {"on_each_member's_sign": {"agree": 2, "disagree": 0}, "on_each_pair's_order": {"agree": 1, "disagree": 0}, "mean_difference": 1.25, "mean_absolute_difference_as_percent_of_the_mean_size": 0.4, "mean_absolute_difference_in_changes_between_members_as_percent_of_their_mean_size": 9.6}, "CCSD(T) against ωB97M-V": {"on_each_member's_sign": {"agree": 2, "disagree": 0}, "on_each_pair's_order": {"agree": 1, "disagree": 0}, "mean_difference": -6.05, "mean_absolute_difference_as_percent_of_the_mean_size": 1.9, "mean_absolute_difference_in_changes_between_members_as_percent_of_their_mean_size": 6.6}, "ωB97M-V in C-PCM against ωB97M-V": {"on_each_member's_sign": {"agree": 2, "disagree": 0}, "on_each_pair's_order": {"agree": 1, "disagree": 0}, "mean_difference": 0.05, "mean_absolute_difference_as_percent_of_the_mean_size": 0.0, "mean_absolute_difference_in_changes_between_members_as_percent_of_their_mean_size": 1.5}}}]}